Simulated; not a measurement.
{"formula": "CrPd12Ga3", "space_group": "P4/mmm", "property": "electric field gradients and quadrupole couplings", "method": {"name": "r²SCAN", "program": "dft", "known_error": "In our tests on 74 crystals, none a known magnet or with a U, 83 quadrupole couplings lay typically 10% from the measured ones, but small ones can be far off, and in four salts with nearly degenerate d orbitals Fe's Mössbauer splittings were mostly 1.6 to 3 times too large."}, "notes": ["The gradients are those of the magnetic state, whose order, uneven filling of the orbitals or slight distortion can give a site a gradient or an asymmetry that the structure's symmetry forbids. An NQR line leaves out the hyperfine field of that order, which would split it.", "The remaining notes are on the crystal's structure and ground state.", "r²SCAN puts the magnetic metals Cr, Fe and Co too low in energy beside many of their compounds, so one that has been made can seem unstable, most of all where that element is among its competing phases.", "r²SCAN can give a metal moments that are too large, or that the real one lacks, and can choose the wrong order."], "caution": "Some of these results are doubtful; see the notes after them.", "structure": {"cell": {"a": 3.896, "c": 15.46}, "sites": [["Cr", "1a", 0, 0, 0], ["Pd", "1c", 0.5, 0.5, 0], ["Pd", "1d", 0.5, 0.5, 0.5], ["Pd", "2h", 0.5, 0.5, 0.2491], ["Pd", "4i", 0, 0.5, 0.1252], ["Pd", "4i", 0, 0.5, 0.3747], ["Ga", "1b", 0, 0, 0.5], ["Ga", "2g", 0, 0, 0.2532]], "relaxed_in": "r²SCAN", "starting_structure": "a calculated one from the Alexandria database"}, "values": {"sites": null}, "ground_state": {"method": "r²SCAN", "program": "dft", "energy_above_hull_meV_per_atom": 40, "magnetic_order": "antiferromagnetic"}, "notes_on_the_results": {"notes": ["The gradients are for atoms at rest. Vzz is the tensor's principal value of largest size, in 10²¹ V/m², and η its asymmetry. C_Q is the size of eQVzz/h, for ⁶⁹Ga, which has spin 3/2 and Q = +171 mb (Stone, IAEA, INDC(NDS)-0833, 2021). A site's number counts its element's sites in the structure's order. None is given as a value, since a gradient at Ga didn't settle.", "At Ga1, Vzz = +0.024 along c and η = 0, so ⁶⁹Ga has C_Q = 0.098 MHz and its NQR line at 0.049 MHz. A coarser mesh of k-points changes it by 153%.", "The gradient at Ga2 didn't settle, since its Vzz of about −0.04 changes by 0.05 on a coarser mesh of k-points.", "By Löwdin's projections, Ga1's p orbital along the axis of Vzz holds 0.69 electrons, and the two across it 0.69 each on average. These counts move charge from anions to cations, so they compare only between sites with like neighbours, and to about 0.03 electron. In our tests an imbalance of under 0.2 electron followed the gradient poorly.", "Vzz at other sites: Cr +1.27, Pd1 −3.91, Pd2 −4.74, Pd3 −4.42, Pd4 −3.99, Pd5 −4.97.", "At another element's site that isn't called unsure, a coarser mesh of k-points may change the gradient by up to a quarter, or by 0.04 × 10²¹ V/m² where it is small."]}, "run_times": {"this_property": ["r²SCAN single point with electric field gradients, 2 runs (32 atoms, spin-polarised): 3.1 min (128 k-points) and 3.3 min (256 k-points) on 16 vCPUs (Intel Xeon).", "r²SCAN single point (32 atoms, 400 k-points, spin-polarised): 5.6 min on 16 vCPUs (Intel Xeon).", "Together these used 3.2 vCPU-hours."]}}